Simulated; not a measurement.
{"film": "amorphous Ga–Zn oxide (Ga:Zn = 1:1)", "defect": "two H in an oxygen vacancy", "method": "Plane-wave PAW DFT in VASP 6.6.1, with the potentials In_d, Ga_d_GW, Zn, O and H, at 450 eV, in a periodic amorphous cell of about 72 metal atoms, made self-consistent at the one k-point (¼, ¼, ¼). Each run begins with a rough one in PBEsol, which in a charged cell gives a BRMIX warning, as it starts from neutral atoms. Every run is a single point at a structure that r²SCAN relaxed in our DFT code, in a cell that a learned potential had quenched. A defect's structure is a minimum from a search about one site. It needn't be the lowest there, nor its charge the stable one. The cell has one defect for about 100 O, and a uniform background cancels any charge. Its O are matched to the perfect film's by the least movement, which also names any vacant site, and a distance from the defect is from the nearest of that site and its H. r²SCAN and LAK are meta-GGAs, and HSE06 is a screened hybrid. A shift is a core electron's binding energy, as XPS sees it, less its element's mean in the perfect cell. An initial-state shift has no hole, and is that of the depth of r²SCAN's 1s level, for the metals too. A shift with the hole comes from the cost in total energy of taking an electron from one atom's O 1s, In 3d, Ga 2p or Zn 2p shell and out of the cell, while the valence electrons relax, without spin, and the atoms and the other core electrons are held. That cost less the 1s level's depth is set against its mean over eight O, or two atoms of that metal, drawn at random from the perfect cell, and the difference is added to the initial-state shift. A defect's cell is aligned with the perfect one on the levels of the half of the atoms that lie furthest from the defect. The atoms described are any hydroxyl's O, the nearest metal to any H on metal and, where electrons are trapped, the nearby metal or pair of metals whose spheres gain most s electrons in r²SCAN. Beside an H, those must also match the metals that hold the electrons in our DFT code. If that leaves no O or no metal, the most changed one is added, which is that within 4 Å whose 1s level the defect moves most, up or down. In, Ga and Zn count as bonded to O within 2.65, 2.35 and 2.5 Å, and to H within 2.45, 2.2 and 2.25, and H to O within 1.3.", "film's_making": "The film is modelled by 8 cubic, periodic and stoichiometric cells of 162 atoms, with no surface and no hydrogen of their own. A learned potential cooled each from a melt, at 10 K/ps from 1,900 to 700 K, at no pressure. r²SCAN relaxed the cells to zero pressure, though a cube keeps a shear stress of about 1 GPa, and aged them: it put a vacancy (neutral, and +2) or a proton at each O, or a hydride beside each metal atom, relaxed, undid that and relaxed again, and kept any form that was over 0.04 eV lower with no O–O or metal–metal bond. A wider search can still find lower ones. A sputtered or ALD film isn't made so, and its structure may differ.", "known_errors": "An initial-state shift can have the wrong sign beside a defect: in our first 450 or so defects, r²SCAN's hole added 0.4 to 1.0 eV at a hydroxyl, and took 0.3 to 1.0 eV from a metal with trapped electrons, 0.2 ± 0.1 from a hydride's metal and 0.1 ± 0.2 from an O beside a vacancy. Beside a charged defect that was alone, with no free carriers, the shifts would be roughly 0.2 eV higher for each positive charge and lower for each negative one, which can be 100% of them, and that isn't added. The few drawn atoms leave the zero of the shifts with a hole unsure by about 0.04 eV, or 8% of a shift of 0.5 eV. In five defects' cells, a cutoff of 600 eV or four k-points moved r²SCAN's shifts by at most 0.01 eV, or 2% of their mean size. Between gases, such shifts were within about 5% of those of PySCF with all electrons, though each metal had only two or three gases. No larger cell was tried, and no second code has repeated a film.", "lab_check": "Against hydroxyls' measured O 1s shifts in eight crystalline hydroxides and oxyhydroxides, r²SCAN's were 14% (0.16 eV) off on average, mostly too small, which passes our bar of 25%. LAK's and HSE06's were 12% off. In amorphous InGaZnO₄, ZnGa₂O₄ and ZnAl₂O₄, seven separations of O 1s from a metal's line, less the same in that metal's own oxide, were 92% (0.23 eV) off in r²SCAN, which misses that bar, though the sources themselves scatter by 0.1 to 0.3 eV. The shifts of metal–metal bonds in GaSe and InSe had the right sign and were 33% too small, but are too few for a test. No shift at a vacancy or a hydride was checked.", "series": "XPS shifts: pairs of H in oxygen vacancies in amorphous Ga–Zn oxide (Ga:Zn = 1:1)", "cell": {"name": "cell 5, site 101", "atoms_with_no_defect": "Ga36 Zn36 O90", "side_Å": 12.7, "film's_density_g/cm³": 5.17}, "charge": "0", "hydrogen_is": "two H on metals", "metals_about_the_vacant_site_in_the_perfect_film": "Ga2Zn", "atoms_within_4_Å_of_the_defect_or_described_below,_by_their_numbers_in_this_cell,_xyz_in_Å": "the vacant site: -0.15 -0.12 -0.09; H 161: 0.00 0.00 0.00; H 162: 1.86 -1.07 1.78; Ga 26: -0.05 0.86 1.28; Zn 70: 1.43 -2.61 2.05; Zn 68: 3.18 -0.85 2.78; O 135: 1.56 1.58 1.84; O 81: -1.53 -0.89 -2.25; O 120: 1.34 -3.41 0.29; O 116: 2.29 -0.06 4.41; Ga 35: -2.44 0.62 -1.65; O 119: -2.98 0.36 0.07; O 156: -1.22 2.39 1.19; O 118: 4.39 0.43 2.02; O 114: -0.91 0.28 2.81; O 109: 4.33 -2.45 2.86; O 75: -0.50 -2.75 2.78; Ga 23: 0.05 -0.72 -3.10; O 93: 0.95 0.94 -2.84; O 107: 1.91 -3.75 3.55; Ga 11: 1.84 1.63 3.66; O 96: 0.97 3.18 -0.50; O 149: -1.78 2.30 -2.06; Zn 43: 2.59 2.44 0.36; Ga 24: 4.87 0.28 0.27; Zn 63: 0.32 2.84 -2.24; Ga 18: -2.98 1.80 1.20; Ga 3: -1.36 -1.31 3.52; O 137: 5.01 -1.53 -0.08; O 131: 1.26 -2.06 -3.01; Zn 60: 1.55 -3.24 -1.55; Ga 30: 5.49 -2.47 1.42; Zn 71: 2.94 0.72 -2.49; Ga 27: -0.27 3.91 0.62; O 157: 3.75 1.30 -0.79", "about_this_form": ["The film doesn't go back once this defect is undone, so its changes include a lasting rearrangement."], "atoms": [{"line": "O 1s of atom 93", "is": "the most changed O within 4 Å", "neighbours_(and_how_many_O_each_metal_has)": "Ga at 1.91 Å (4 O), Zn at 2.01 Å (5 O), Zn at 2.03 Å (4 O), Zn at 2.09 Å (4 O)", "from_the_defect_Å": 3.14, "in_the_perfect_film": "Zn at 1.90 Å (5 O), Zn at 1.94 Å (4 O), Zn at 1.95 Å (4 O)", "moved_from_there_Å": 0.21, "initial-state_shift_in_r²SCAN_eV": 0.77, "of_which_the_change_from_the_perfect_film_eV": 1.28, "shift_with_the_hole_eV": {"r²SCAN": 0.54, "LAK": 0.54, "HSE06": 0.57}}, {"line": "Ga 2p of atom 26", "is": "the nearest metal to an H on metal", "neighbours": "O at 1.85, 1.85 and 1.92 Å; H at 1.54 Å; nearest metal Ga at 3.08 Å", "from_the_defect_Å": 1.54, "in_the_perfect_film": "O at 1.82, 1.82, 1.84 and 1.89 Å; nearest metal Ga at 3.03 Å", "moved_from_there_Å": 0.12, "initial-state_shift_in_r²SCAN_eV": -0.12, "of_which_the_change_from_the_perfect_film_eV": -0.17, "shift_with_the_hole_eV": {"r²SCAN": -0.2, "LAK": -0.19, "HSE06": -0.25}}, {"line": "Zn 2p of atom 70", "is": "the nearest metal to an H on metal", "neighbours": "O at 1.93, 1.95 and 2.06 Å; H at 1.61 Å; nearest metal Zn at 2.58 Å", "from_the_defect_Å": 1.61, "in_the_perfect_film": "O at 1.90, 1.91 and 1.94 Å; nearest metal Zn at 2.83 Å", "moved_from_there_Å": 2.67, "initial-state_shift_in_r²SCAN_eV": 0.3, "of_which_the_change_from_the_perfect_film_eV": -0.46, "shift_with_the_hole_eV": {"r²SCAN": -0.01, "LAK": -0.06, "HSE06": -0.07}}], "other_atoms_within_4_Å": {"columns": "the atom (and its neighbours), its distance from the defect in Å, its initial-state shift in r²SCAN, and the change in that from the perfect film, in eV", "rows": ["Zn 68 (3 O and 1 H, was 4 O) 1.67 0.31 0.18", "O 135 (Ga2Zn) 2.67 -0.28 -0.39", "O 81 (Ga3) 2.68 0.91 0.16", "O 120 (GaZn2) 2.82 -0.30 0.00", "O 116 (Ga2Zn, was Ga2Zn2) 2.86 0.29 -0.24", "Ga 35 (4 O) 2.86 0.63 0.22", "O 119 (Ga2Zn) 2.87 0.05 0.32", "O 156 (Ga3) 2.93 0.13 -0.22", "O 118 (GaZn2) 2.95 -0.50 -0.08", "O 114 (Ga2Zn) 2.97 -0.29 -0.15", "O 109 (GaZn3, was GaZn2) 3.02 -0.27 -0.03", "O 75 (GaZn3, was GaZn2) 3.06 0.31 0.37", "Ga 23 (4 O) 3.08 0.44 0.32", "O 107 (Zn3, was GaZn2) 3.20 -0.62 -0.34", "Ga 11 (4 O) 3.29 -0.18 -0.17", "O 96 (GaZn2) 3.36 -0.46 0.15", "O 149 (GaZn3) 3.52 1.05 0.45", "Zn 43 (4 O) 3.58 -0.49 -0.13", "Ga 24 (4 O) 3.63 -0.25 0.01", "Zn 63 (4 O) 3.63 0.40 0.66", "Ga 18 (4 O) 3.65 -0.17 0.02", "Ga 3 (4 O) 3.67 -0.12 0.12", "O 137 (Ga2Zn) 3.68 0.29 0.19", "O 131 (Ga2Zn) 3.78 0.58 0.36", "Zn 60 (3 O, was 4 O) 3.84 0.38 0.89", "Ga 30 (4 O) 3.91 -0.15 0.10", "Zn 71 (4 O) 3.92 0.13 0.36", "Ga 27 (4 O) 3.97 -0.26 0.07", "O 157 (GaZn3) 3.98 0.18 0.00"]}, "initial-state_shifts_in_r²SCAN_of_the_cell's_89_O": {"mean_change_from_the_perfect_film_of_the_17_within_4_Å_eV": 0.11, "greatest_eV": {"here": 1.17, "at_the_same_sites_in_the_perfect_film": 1.25}, "number_over_+0.8_eV": {"here": 4, "at_the_same_sites_in_the_perfect_film": 1}}, "mean_seconds_for_one_hole_on_16_vCPUs,_with_the_last_two_starting_from_r²SCAN's_orbitals": {"the start in PBEsol": 247, "r²SCAN": 277, "LAK": 299, "HSE06": 2251}, "run_times": ["r²SCAN ground state, with core levels and field gradients, in VASP, 2 runs (162 to 163 atoms): 618 to 818 s each on 16 vCPUs (AMD EPYC, Intel Xeon).", "single points with a core hole in r²SCAN, then LAK, then HSE06, in VASP, 3 runs (163 atoms): 2,764 to 3,537 s each on 16 vCPUs (AMD EPYC, Intel Xeon).", "LAK ground state, with core levels and field gradients, in VASP (163 atoms): 764 s on 16 vCPUs (AMD EPYC).", "HSE06 ground state, with core levels and field gradients, in VASP (163 atoms): 3,070 s on 16 vCPUs (Intel Xeon)."]}